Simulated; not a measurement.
{"formula": "Sc3InN2", "space_group": "P6_3/mmc", "property": "thermal expansion", "method": {"name": "the quasi-harmonic approximation to first order (Grüneisen's relation), by finite displacements in r²SCAN", "program": "The DFT code for the forces and stresses, with our own scripts for the phonons and their sums", "known_error": "In our test of r²SCAN on 24 metals, mostly elements, the mean coefficient near 300 K was typically 10% from the measured one, and nine in ten were within 27%, while along an axis r²SCAN and PBEsol differed by up to 7 × 10⁻⁶/K in seven metals, and by 17 in a layered one."}, "notes": ["The phonons are frozen waves at 2 special wavevectors, in supercells of up to 48 atoms, with the crystal pulled and pushed by up to 0.8%.", "The modes and the stiffness are kept as at 0 K, so above 300 K a real crystal's coefficient usually rises further than these do.", "The full quasi-harmonic approximation, which lets the crystal soften as it swells and here, as a simplification, takes each frequency as a straight line in the strain, is no surer than the first order.", "In our test, a finer set of wavevectors typically moved the Grüneisen parameter of a group of modes by under 0.1, but by up to 0.4, and its mean frequency by up to 6%.", "The listed modes are at the volume of 0 K, and their Grüneisen parameters are for pressure from all sides. A single mode's is less sure than a group's, above all at a low frequency.", "In a metal the axes are much less sure than their mean.", "Left out are defects, melting and other changes of phase, and any anharmonicity beyond the modes' shift with strain.", "A mean coefficient is over the directions, and at one temperature unless a range is named. The bulk moduli are Reuss's bound. Those at 0 and 300 K are the static lattice's at those temperatures' volumes, so they have only the softening that comes from swelling. The modes are grouped by frequency, and their Grüneisen parameters are weighted by heat capacity. Those, the thermal pressures and any compliances are at the volume of 0 K with zero-point motion, and the mean coefficient is the thermal pressure over three times the modulus there.", "Wavevectors q are in the reciprocal axes of the conventional cell."], "values": {"mean_linear_expansion_at_300_K_1e-6_per_K": 8.4, "expansion_by_axis_at_300_K_1e-6_per_K": {"a": 8.9, "b": 8.9, "c": 7.5}, "thermal_pressure_by_axis_at_300_K_MPa_per_K": {"a": 3.4, "b": 3.4, "c": 2.8}, "compliances_at_0_K_per_TPa": {"S11 + S12": 3.11, "S13": -0.64, "S33": 4.26}, "mean_linear_expansion_by_temperature_1e-6_per_K": {"100 K": 3.8, "200 K": 7.0, "300 K": 8.4, "400 K": 9.1, "500 K": 9.4, "700 K": 9.7, "1000 K": 10.0, "1300 K": 10.1}, "mean_linear_expansion_from_300_to_1000_K_1e-6_per_K": 9.5, "fully_quasi_harmonic_expansion_at_300_K_1e-6_per_K": 8.7, "mean_gruneisen_parameter_at_300_K": 1.4, "mean_frequency_by_third_of_the_modes_cm-1": {"lowest": 146, "middle": 284, "highest": 473}, "gruneisen_parameter_by_third_of_the_modes": {"lowest": 1.6, "middle": 1.2, "highest": 1.3}, "part_of_mean_expansion_by_third_of_the_modes_1e-6_per_K": {"lowest": 3.8, "middle": 2.6, "highest": 2.1}, "thermal_pressure_at_300_K_MPa_per_K": 3.2, "zero_point_swelling_percent_of_volume": 0.62, "volume_at_300_K_Å3_per_atom": 15.3, "density_at_300_K_g_per_cm3": 5.02, "static_bulk_modulus_GPa": 129, "bulk_modulus_at_0_K_GPa": 126, "bulk_modulus_at_300_K_GPa": 124, "heat_capacity_at_constant_pressure_at_300_K_J_per_K_mol_atoms": 21.0, "specific_heat_at_300_K_J_per_g_K": 0.455, "electrons_part_of_heat_capacity_J_per_K_mol_atoms": 0.2, "calculated_wavevectors": [{"at": "q = (1/4, 0, 0)", "percent_of_zone": 50.0, "modes_as_cm-1_and_gruneisen_parameter": [[67, 1.9], [68, 1.9], [92, 1.5], [96, 1.7], [105, 1.8], [112, 1.7], [158, 1.3], [159, 1.3], [163, 1.6], [169, 1.5], [192, 1.22], [193, 1.23], [205, 1.44], [212, 1.62], [243, 1.22], [244, 1.22], [250, 1.21], [254, 1.26], [256, 1.14], [257, 1.3], [295, 1.41], [297, 1.44], [350, 1.31], [351, 1.32], [426, 1.33], [427, 1.33], [449, 1.45], [449, 1.45], [457, 1.42], [461, 1.4], [462, 1.33], [462, 1.33], [492, 1.25], [496, 1.23], [517, 1.19], [518, 1.19]]}, {"at": "q = (1/4, 1/4, 0)", "percent_of_zone": 50.0, "modes_as_cm-1_and_gruneisen_parameter": [[86, 1.5], [87, 1.5], [108, 1.7], [108, 1.7], [118, 2.1], [118, 2.1], [211, 1.91], [212, 1.89], [225, 1.58], [229, 1.65], [244, 1.13], [245, 1.03], [253, 1.21], [254, 1.19], [256, 1.43], [258, 1.44], [294, 1.17], [297, 1.15], [298, 1.02], [298, 1.01], [323, 1.49], [323, 1.46], [336, 1.16], [337, 1.12], [432, 1.35], [433, 1.35], [455, 1.15], [455, 1.16], [463, 1.35], [463, 1.35], [488, 1.28], [488, 1.28], [506, 1.2], [506, 1.2], [524, 1.26], [525, 1.27]]}]}, "structure": {"cell": {"a": 3.236, "c": 20.036}, "sites": [["Sc", "2a", 0, 0, 0], ["Sc", "4f", "1/3", "2/3", 0.1235], ["In", "2b", 0, 0, 0.25], ["N", "4f", "1/3", "2/3", 0.5667]], "relaxed_in": "r²SCAN", "starting_structure": "a calculated one from the Open Quantum Materials Database"}, "ground_state": {"method": "r²SCAN", "program": "dft", "energy_above_hull_meV_per_atom": 6, "magnetic_order": "none"}, "notes_on_the_results": {"notes": ["The wavevectors were chosen by the learned potentials PET-OMAD and PET-MAD, which give 9.1 and 11.0 × 10⁻⁶/K for the mean coefficient at 300 K, on structures that the potentials relaxed and DFT didn't. In our tests such a set typically missed a denser one's mean coefficient by 1%, and one time in ten by 4%, and an axis by three times as much.", "No mode at these wavevectors has a negative Grüneisen parameter.", "In DFT the crystal has no imaginary mode at the wavevectors that were calculated for these numbers, near the volume that zero-point motion gives it. The electrons are smeared by 0.25 eV, which can hide an instability that comes from states near the Fermi level. The crystal is stable throughout the zone in the learned potentials PET-OMAD, PET-MAD and PET-OMat, on structures that the potentials relaxed and DFT didn't.", "A separate calculation of its harmonic spectrum, by frozen waves, found no imaginary mode at its own wavevectors."]}, "run_times": {"this_property": ["The learned potential PET-OMAD, relaxation, and quasi-harmonic phonons in supercells (12-atom unit cell): 2.4 min on 4 vCPUs (AMD EPYC).", "The learned potential PET-MAD, relaxation, and quasi-harmonic phonons in supercells (12-atom unit cell): 3.6 min on 4 vCPUs (AMD EPYC).", "The learned potential PET-OMat, relaxation, and quasi-harmonic phonons in supercells (12-atom unit cell): 54 s on 4 vCPUs (AMD EPYC).", "r²SCAN single point, 14 runs (12 atoms, 507 k-points): 13 to 41 s each on 4 vCPUs, summing to 5.1 min.", "r²SCAN single point, 48 runs (48 atoms): from 21 s (36 k-points) to 2.4 min (40 k-points) on 16 vCPUs, summing to 55 min.", "Together these used 15 vCPU-hours."]}}